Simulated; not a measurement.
{"material": "amorphous As₂₁Ge₂₁S₅₈", "nominal_atomic_percent": {"As": 21.0, "Ge": 21.0, "S": 58.0}, "how_its_cells_were_made": "A learned potential (a NEP) cooled 6 melts of about 100 atoms (starting temperature 1200 K) at 0.7 K/ps, under 0.3 GPa, and another, PET-MAD, annealed them. VASP, in r²SCAN+rVV10 without spin, then relaxed each glass's atoms and volume at 0 K. The melts were cooled under a load, which was chosen to bring six trial glasses near their measured densities. So fast a quench leaves more disorder than a real glass has, and the composition may really crystallise or unmix.", "cell": "Number 1 of 6. One cell's values scatter about the glass's.", "atoms_in_the_cell": {"As": 20, "Ge": 20, "S": 56}, "structure": {"method": "A learned potential's quench, last relaxed in r²SCAN+rVV10 by our DFT code.", "cubic_cell_side_angstrom": 13.675, "positions_angstrom": {"As": [[1.96, 3.59, 4.16], [2.91, 1.11, 6.82], [6.28, 1.48, 8.4], [2.98, 0.86, 12.76], [12.61, 13.41, 5.6], [7.35, 12.97, 7.79], [12.79, 7.63, 4.32], [11.0, 0.79, 7.22], [12.57, 1.18, 3.45], [3.11, 0.54, 2.57], [8.99, 13.14, 9.67], [8.6, 3.88, 3.26], [4.99, 0.6, 5.44], [1.72, 2.57, 1.85], [1.26, 10.94, 3.86], [7.95, 6.2, 1.27], [0.68, 6.94, 7.13], [12.35, 5.91, 6.1], [8.03, 10.11, 13.48], [12.93, 10.36, 2.55]], "Ge": [[8.38, 2.83, 10.9], [11.35, 3.76, 9.4], [7.93, 7.11, 3.62], [11.81, 11.16, 10.26], [2.88, 5.43, 0.24], [0.75, 4.02, 11.39], [7.42, 10.47, 3.53], [10.6, 8.38, 12.26], [1.33, 12.33, 8.78], [5.38, 7.64, 8.57], [5.74, 8.6, 5.83], [4.51, 12.27, 10.26], [2.98, 5.42, 9.2], [9.69, 13.29, 4.2], [2.22, 8.74, 1.2], [3.79, 7.74, 11.6], [9.41, 6.01, 11.03], [7.6, 13.02, 11.72], [13.31, 4.54, 4.29], [0.06, 0.3, 11.46]], "S": [[7.24, 8.11, 7.45], [7.82, 12.64, 3.2], [8.84, 5.5, 4.87], [3.03, 10.13, 2.73], [0.7, 0.71, 9.38], [13.53, 2.29, 12.49], [5.73, 7.19, 4.15], [6.67, 4.55, 2.16], [0.32, 12.37, 2.37], [3.61, 3.5, 0.99], [11.79, 12.9, 11.65], [4.3, 13.64, 0.68], [6.59, 9.82, 1.56], [4.73, 1.81, 3.56], [2.84, 6.76, 2.0], [1.4, 1.64, 5.18], [10.01, 9.24, 0.57], [13.1, 5.04, 9.94], [11.59, 3.11, 4.11], [2.3, 12.61, 6.8], [11.06, 11.83, 5.19], [0.04, 9.07, 0.88], [9.97, 5.45, 8.93], [10.76, 0.36, 2.41], [1.96, 5.07, 7.25], [5.47, 8.7, 10.52], [5.85, 10.69, 5.1], [5.18, 5.44, 8.9], [10.59, 2.61, 11.16], [1.47, 12.84, 12.72], [4.6, 5.95, 12.6], [5.49, 11.8, 8.32], [3.91, 8.46, 7.11], [8.99, 9.05, 4.22], [9.26, 1.18, 5.76], [9.68, 10.99, 9.56], [7.24, 1.52, 12.27], [11.05, 6.22, 12.54], [3.18, 9.4, 12.95], [0.82, 5.5, 13.09], [5.78, 11.71, 12.01], [9.77, 4.92, 1.6], [8.11, 2.75, 8.68], [13.13, 11.14, 8.43], [11.99, 2.81, 7.48], [12.38, 9.21, 11.18], [2.16, 7.28, 10.12], [13.0, 6.1, 2.69], [1.26, 7.87, 5.13], [7.71, 4.78, 11.74], [2.63, 11.04, 10.04], [6.0, 2.41, 6.36], [4.08, 0.71, 10.73], [8.75, 12.26, 13.48], [2.72, 3.6, 10.48], [8.8, 8.14, 10.94]]}}, "density": {"method": "The volume that VASP's r²SCAN+rVV10 gave after the learned potential's quench.", "known_error": "It was about 4% under the measured density in 32 chalcogenide glasses and films.", "g_per_cm3": 3.08}, "thermal_conductivity": {"method": "Calculated by the harmonic theory of Allen and Feldman, in r²SCAN+rVV10 without spin, by our plane-wave PAW DFT code. That relaxed the cell's atoms again at its volume, to 0.003 eV/Å, and found its force constants by perturbation theory, at 300 eV and Γ. They were interpolated to 4×4×4 wavevectors, with the long-ranged forces of the Born charges. A mode's diffusivity sums its couplings to the others by the heat flux, and we gave that sum's delta function a Gaussian's standard deviation of 0.62 meV, which is four spacings of the lower half of the modes. The modes have Bose–Einstein statistics, and the structure is frozen at every temperature. Anharmonicity, the long free paths of sound waves, any electrons' heat and a film's interfaces are left out.", "known_error": "It usually reads low, and it failed its check on changes. For about 35 chalcogenide glasses and films at room temperature, it gave a median of about 0.75 of the measured value, and 0.6 to 1.15 for eight in ten. Most bulk selenides read about 0.7, as did Ge₂Sb₂Te₅, the best-measured film, while one laboratory's films and two Te-rich glasses mostly read high. It followed the changes among bulk Ge–Ga–Se glasses, but among like tellurides it did worse than assuming none. Other temperatures are unchecked, and many such glasses soften or crystallise below 600 K.", "at_300_k_w_per_m_k": 0.208, "along_x_y_and_z_at_300_k_w_per_m_k": [0.195, 0.211, 0.219], "by_temperature_w_per_m_k": {"100 K": 0.165, "150 K": 0.186, "200 K": 0.197, "250 K": 0.204, "300 K": 0.208, "400 K": 0.213, "500 K": 0.215, "600 K": 0.217}}, "dielectric_response": {"method": "Perturbation theory in r²SCAN+rVV10 by our DFT code, on one shifted k-point, with the ions' part from the harmonic modes at Γ. One soft mode can dominate that part in a cell.", "known_error": "These weren't checked against measurements, and defect levels in a quenched cell's gap can inflate them. In 99 chalcogenide cells the electronic constant was a median 6% above that of a method in VASP, and the static one 9%.", "electronic_dielectric_constant": 5.47, "static_dielectric_constant": 7.5, "mean_born_charges_e": {"As": 1.13, "Ge": 2.63, "S": -1.34}}, "run_times": ["r²SCAN+rVV10 relaxation, perturbation theory with a field and Allen–Feldman sums in our DFT code (96 atoms): 518 s on 16 vCPUs (AMD EPYC)."]}